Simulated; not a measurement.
{"subject": "Segregation of Ni in place of Ti to the (131) twin boundary of TiSi2 (C54)", "series": ["Guests in place of Ti at the (131) twin boundary of TiSi2 (C54), in which the guest changes", "Ni in place of Ti at the grain boundaries of TiSi2 (C54), in which the boundary changes"], "method": "Plane-wave PAW r²SCAN, at a cutoff of 480 eV, with no spin–orbit coupling, zero-point energy or entropy. The periodic cell has 144 sites and one guest for every 0.73 nm² of the boundary, 8.3 Å from its images. Its size is fixed, and its second boundary, whose atoms are held, is 13.7 Å away. The learned potential PET-MAD proposed forms at the boundary from 48 starts. r²SCAN relaxed 7 of those forms, mostly the likeliest to be lowest. The perfect crystal, in a cell of 96 sites, was searched likewise. Throughout, the perfect crystal included, the guest replaces one Ti atom. It may prefer another sort of site, which isn't compared here. A guest beside a vacancy wasn't tried, and a large one may lie lower there. Relaxations ran to 0.015 eV/Å, looser than the program's default, on 5 k-points with a Gaussian smearing of 0.25 eV. Each energy is a single point on 27 k-points, at a smearing of 0.15 eV, with a search for lower electronic states, extrapolated to no smearing. In those the program solves a few k-points and interpolates to the rest, which isn't its default, and the search's trials take a coarser mesh. The other cells' meshes are about as dense. The other methods are such single points on r²SCAN's lowest structures, scaled to their own volume of TiSi2: PBEsol (360 eV, lengths × 0.996) and RPBE (360 eV, lengths × 1.0114). Neighbours are an element's atoms up to 1.25 times as far as its nearest. A segregation energy is a form's energy less that of the guest's lowest form in the perfect crystal, so a negative one means that the boundary binds it. Whether the guest would dissolve or precipitate isn't tested.", "known_errors": "In our tests on 6 cases in conducting compounds, twice the area moved the lowest segregation energy by 0.03 eV on average (3% of the mean size, and at most 0.05 eV), and the change in the work of separation by 0.02 eV on average (2% of the mean size, and at most 0.03 eV). Harder searches on other potentials found a form over 0.05 eV lower, in the bulk or at the boundary, in 1 of 20 random cases, and on the faces in 1 of 20. The wider cells were of NiAl, RuAl and TiN, the searches were in those, ZrN and TaN, and neither had a silicide or an antisite.", "lab_check": "Too few measurements could be compared to pass or fail our segregation energies in conducting compounds. Against the only one, a loosely measured free energy in NiAl, r²SCAN bound the guest too strongly, by 438% of the measured size.", "clean_boundary": {"method": "r²SCAN", "crystal": "C54", "disorientation_deg": 66.71, "energy_J_m2": 0.543, "excess_volume_A": -0.03, "work_of_separation_J_m2": 3.09, "roomiest_hole_radius_A": 1.89, "roomiest_hole_radius_in_the_bulk_A": 1.74, "repeat_in_coincidence_cells": 1, "found_by": "A search of 1,175 trials on interatomic potentials, ranked by the learned PET-MAD, varied the grains' slide, the boundary's number of atoms and its repeat, at the crystal's composition. r²SCAN relaxed the lowest candidates, and this is the lowest of those that ended soundly, or the simplest that ties with it."}, "in_the_perfect_crystal": [{"form": "in place of Ti", "r²SCAN": {"site_without_the_guest": {"neighbours": "10 Si at a mean 2.67 Å and 4 Ti at a mean 3.19 Å", "Voronoi_volume_A3": 14.0}, "guest_to_neighbours_A": {"Si": [2.49, 2.49, 2.49, 2.5, 2.78, 2.79, 2.79, 2.81, 2.84, 2.86], "Ti": [3.2, 3.2, 3.22, 3.22]}, "guest_Voronoi_volume_A3": 14.1, "largest_move_of_the_host_A": 0.08, "guest_Bader_charge_e": -0.16}}], "at_the_boundary": [{"form": "in place of Ti, 1.8 Å from the plane (the roomiest site)", "such_places_per_nm2": 2.74, "r²SCAN": {"site_without_the_guest": {"neighbours": "10 Si at a mean 2.68 Å and 4 Ti at a mean 3.33 Å", "Voronoi_volume_A3": 14.3}, "guest_off_that_site_A": 0.52, "guest_to_neighbours_A": {"Si": [2.34, 2.36, 2.46, 2.47, 2.47, 2.6, 2.69], "Ti": [2.93, 2.99, 3.34]}, "guest_Voronoi_volume_A3": 13.2, "largest_move_of_the_host_A": 0.3, "guest_Bader_charge_e": -0.35, "segregation_energy_eV": -0.79}}, {"form": "in place of Ti, 1.0 Å from the plane", "such_places_per_nm2": 2.74, "r²SCAN": {"site_without_the_guest": {"neighbours": "9 Si at a mean 2.63 Å and 5 Ti at a mean 3.28 Å", "Voronoi_volume_A3": 14.2}, "guest_off_that_site_A": 0.32, "guest_to_neighbours_A": {"Si": [2.35, 2.43, 2.53, 2.55, 2.56, 2.6, 2.61, 2.64, 2.72], "Ti": [3.03, 3.06, 3.25, 3.28]}, "guest_Voronoi_volume_A3": 13.0, "largest_move_of_the_host_A": 0.34, "guest_Bader_charge_e": -0.34, "segregation_energy_eV": -0.74}}, {"form": "in place of Ti, 1.3 Å from the plane", "such_places_per_nm2": 2.74, "r²SCAN": {"site_without_the_guest": {"neighbours": "9 Si at a mean 2.62 Å and 5 Ti at a mean 3.17 Å", "Voronoi_volume_A3": 14.0}, "guest_to_neighbours_A": {"Si": [2.37, 2.43, 2.47, 2.47, 2.55, 2.61, 2.74, 2.78, 2.97], "Ti": [2.99, 3.2, 3.21, 3.29, 3.32]}, "guest_Voronoi_volume_A3": 13.5, "largest_move_of_the_host_A": 0.17, "guest_Bader_charge_e": -0.25, "segregation_energy_eV": -0.15}}, {"form": "in place of Ti, 0.4 Å from the plane", "such_places_per_nm2": 2.74, "r²SCAN": {"site_without_the_guest": {"neighbours": "10 Si at a mean 2.65 Å and 4 Ti at a mean 3.20 Å", "Voronoi_volume_A3": 14.0}, "guest_to_neighbours_A": {"Si": [2.37, 2.51, 2.52, 2.56, 2.61, 2.63, 2.68, 2.92], "Ti": [3.11, 3.12, 3.47, 3.54]}, "guest_Voronoi_volume_A3": 14.2, "largest_move_of_the_host_A": 0.24, "guest_Bader_charge_e": -0.21, "segregation_energy_eV": 0.09}}, {"form": "in place of Ti, 2.6 Å from the plane", "such_places_per_nm2": 2.74, "r²SCAN": {"site_without_the_guest": {"neighbours": "10 Si at a mean 2.67 Å and 4 Ti at a mean 3.19 Å", "Voronoi_volume_A3": 14.1}, "guest_off_that_site_A": 0.34, "guest_to_neighbours_A": {"Si": [2.42, 2.45, 2.46, 2.55, 2.6, 2.66, 2.74, 2.83, 2.97], "Ti": [2.96, 3.16, 3.3, 3.41]}, "guest_Voronoi_volume_A3": 13.8, "largest_move_of_the_host_A": 0.1, "guest_Bader_charge_e": -0.19, "segregation_energy_eV": 0.14}}, {"form": "in place of Ti, 3.2 Å from the plane", "such_places_per_nm2": 2.74, "r²SCAN": {"site_without_the_guest": {"neighbours": "10 Si at a mean 2.66 Å and 4 Ti at a mean 3.20 Å", "Voronoi_volume_A3": 14.0}, "guest_to_neighbours_A": {"Si": [2.45, 2.46, 2.53, 2.53, 2.62, 2.64, 2.66, 2.72, 2.95], "Ti": [3.09, 3.16, 3.26, 3.33]}, "guest_Voronoi_volume_A3": 14.0, "largest_move_of_the_host_A": 0.4, "guest_Bader_charge_e": -0.17, "segregation_energy_eV": 0.18}}, {"form": "in place of Ti, 3.6 Å from the plane (the tightest site)", "such_places_per_nm2": 2.74, "r²SCAN": {"site_without_the_guest": {"neighbours": "10 Si at a mean 2.66 Å and 4 Ti at a mean 3.22 Å", "Voronoi_volume_A3": 13.9}, "guest_to_neighbours_A": {"Si": [2.5, 2.5, 2.5, 2.5, 2.51, 2.69, 2.69, 2.79, 2.82, 2.91], "Ti": [3.15, 3.21, 3.29, 3.32]}, "guest_Voronoi_volume_A3": 13.6, "largest_move_of_the_host_A": 0.17, "guest_Bader_charge_e": -0.15, "segregation_energy_eV": 0.24}}], "lowest_form": {"segregation_energy_eV": {"r²SCAN": -0.79, "PBEsol": -0.75, "RPBE": -0.72}, "agreement": "The methods agree on the sign. In r²SCAN, PBEsol and RPBE the boundary binds the guest. They span 0.07 eV, or 9% of the largest."}, "cohesion": {"method": "The cell is parted at the weakest cut that was found for the clean boundary (others may be as weak) by 13 Å of vacuum, with a dipole correction, and relaxed. The change in the work of separation is the guest's energy on the faces less that in its lowest form at the boundary (Rice and Wang's measure), so a positive one strengthens it and a negative one embrittles it. This is ideal brittle parting, with no plasticity, and it matters only as far as the guest gathers there. r²SCAN relaxed 2 of the potential's forms on the faces.", "lab_check": "Too few measurements could be compared to pass or fail our changes to cohesion in conducting compounds. r²SCAN had the right sign for 0 of 2 guests that mechanical tests find to strengthen NiAl's boundaries, or for 2 of 2 with the guest left where the cut finds it. No other compound was checked.", "with_the_guest_in_its_lowest_form_on_or_just_under_either_face": {"form": "in place of Ti, 0.6 Å beneath the outermost plane of a face that ends in Si and Ti, though open to the vacuum", "r²SCAN": {"site_without_the_guest": {"neighbours": "7 Si at a mean 2.67 Å and 2 Ti at a mean 3.12 Å"}, "guest_off_that_site_A": 0.52, "guest_to_neighbours_A": {"Si": [2.37, 2.38, 2.38, 2.39, 2.44, 2.61], "Ti": [2.71, 3.13]}, "largest_move_of_the_host_A": 0.35, "guest_Bader_charge_e": -0.42, "change_in_work_function_eV": 0.31, "segregation_energy_eV": -2.13}, "change_in_work_of_separation_eV_per_guest": {"r²SCAN": -1.34, "PBEsol": -1.29, "RPBE": -1.22}, "at_this_coverage": {"r²SCAN": {"J_m2": -0.29, "percent_of_the_clean_work": -9.5}}, "agreement": "The methods agree on the sign. In r²SCAN, PBEsol and RPBE it lowers the work of separation of the boundary. They span 0.12 eV, or 9% of the largest."}, "with_the_guest_left_where_that_cut_finds_it": {"form": "in place of Ti, 0.9 Å beneath the outermost plane of a face that ends in Si and Ti", "r²SCAN": {"site_without_the_guest": {"neighbours": "8 Si at a mean 2.61 Å and 3 Ti at a mean 3.19 Å"}, "guest_off_that_site_A": 0.36, "guest_to_neighbours_A": {"Si": [2.36, 2.45, 2.47, 2.5, 2.52, 2.56, 2.62, 2.71], "Ti": [2.97, 3.09, 3.25]}, "guest_Voronoi_volume_A3": 15.6, "largest_move_of_the_host_A": 0.25, "guest_Bader_charge_e": -0.32, "change_in_work_function_eV": -0.04, "segregation_energy_eV": -1.21}, "change_in_work_of_separation_eV_per_guest": {"r²SCAN": -0.43, "PBEsol": -0.42, "RPBE": -0.36}, "at_this_coverage": {"r²SCAN": {"J_m2": -0.09, "percent_of_the_clean_work": -3.0}}, "agreement": "The methods agree on the sign. In r²SCAN, PBEsol and RPBE it lowers the work of this parting, which isn't the easiest. They span 0.07 eV, or 16% of the largest."}}, "structure": {"about": "The lowest form at the boundary, relaxed in r²SCAN, in Å, from the guest outwards. The boundary is normal to z.", "cell": [[6.264, 7.484, 0.0], [-3.506, 7.484, 0.0], [0.0, 0.0, 27.433]], "atoms": "Ni 0.00 0.00 0.00; Si 1.31 1.37 -1.38; Si -2.14 0.51 0.87; Si -1.17 1.02 -1.91; Si 2.28 0.45 0.84; Si 0.03 -1.51 -1.96; Si -1.20 -2.13 0.89; Si 1.20 -2.34 0.55; Ti -2.41 -1.11 -1.25; Si -1.15 2.71 0.37; Si -0.16 1.49 2.59; Ti 2.47 -1.09 -1.28; Si 1.13 -1.06 2.77; Ti 1.28 2.92 0.99; Si -1.39 -1.29 3.26; Si 1.31 -0.08 -3.54; Si -1.23 -3.56 -1.25; Si -3.56 1.39 -1.31; Si 0.15 3.92 -1.30; Ti 2.38 1.13 3.28; Si 3.76 1.06 -1.79; Ti 0.14 2.39 -3.56; Ti -2.55 1.10 3.31; Ti -1.13 -0.50 -4.17; Si -3.68 -2.39 0.57; Ti 1.21 -3.96 -1.89; Ti -0.05 -4.55 0.96; Ti 2.59 3.53 -1.85; Si -3.79 -1.07 2.77; Ti -4.80 0.09 0.52; Ti -0.03 0.01 4.91; Ti -1.19 4.03 2.70; Si 3.54 -1.31 3.29; Si -3.56 -0.09 -3.54; Si -2.41 -2.62 -3.60; Si 0.04 -2.97 -4.13; Ti -2.57 -3.47 2.72; Si 2.48 -2.61 -3.62; Si 1.27 3.58 3.44; Si -2.30 1.98 -4.21; Si -0.11 -3.93 3.44; Si 2.59 1.99 -4.18; Si 0.17 5.33 0.90; Si -2.53 -4.96 0.45; Ti 3.76 -0.48 -4.13; Si 1.15 -2.44 4.96; Si -1.21 2.48 5.01; Si 0.15 0.86 -5.90; Si 1.23 2.14 5.53; Si 2.42 -0.39 5.62; Si -2.47 -0.38 5.61; Ti 1.31 -1.61 -5.88; Si 1.43 4.53 -4.10; Ti -1.23 -5.10 -3.56; Ti -1.30 -2.87 5.53; Si 1.43 6.03 -1.86; Si -1.48 -5.87 2.71; Si 3.67 2.49 5.05; Si -2.28 0.53 -6.40; Si -1.02 3.39 -5.84; Si -1.13 -2.01 -6.45; Si 2.60 0.53 -6.39; Ti 4.85 0.01 4.96; Ti -3.57 -1.61 -5.86; Ti 0.07 4.60 5.57; Ti 1.43 3.01 -6.41; Si -1.20 1.00 7.27; Si -0.04 -1.53 7.31; Si 2.52 5.02 4.98; Si -2.39 -4.10 -5.84; Si -0.15 -5.34 5.54; Ti 0.05 -4.48 -6.42; Ti 1.24 0.60 7.85; Si 0.14 -0.62 -8.12; Si 3.69 0.99 7.28; Si 2.40 -1.87 7.82; Ti 1.13 -4.01 7.29; Si -2.48 -1.88 7.81; Ti -1.02 1.87 -8.18; Ti 2.50 3.46 7.30; Si 0.25 5.49 -6.44; Si 0.06 3.08 7.88; Ti -3.64 0.60 7.85; Si 1.34 -3.16 -8.18; Si -1.23 -6.63 -5.90; Si 1.41 1.44 -8.74; Si -1.31 -4.40 7.88; Ti -2.30 -1.02 -8.79; Ti 2.59 -1.02 -8.78; Ti 3.86 1.87 -8.17; Si -1.10 -3.49 -8.68; Si -3.47 1.44 -8.74; Si 1.33 5.95 7.33; Si 0.28 3.99 -8.67; Si 2.71 4.32 -8.17; Ti -1.22 -0.53 9.57; Si -0.04 -3.00 9.52; Si -2.38 1.95 9.60; Si 2.51 1.94 9.61; Si 0.07 1.60 10.11; Ti 3.67 -0.53 9.58; Si 1.23 -0.92 10.18; Si -0.96 0.27 -10.48; Si 1.34 4.48 9.53; Ti 0.20 -2.12 -10.44; Si 1.52 6.86 -8.11; Si -3.66 -0.92 10.18; Si -2.22 2.89 -10.28; Ti -2.48 -3.40 10.14; Ti -1.10 4.09 10.14; Si 2.66 2.89 -10.28; Si 1.43 0.07 -10.96; Si 3.92 0.27 -10.48; Ti 0.24 2.46 -10.99; Si -3.45 0.07 -10.96; Si -2.21 -2.64 -11.00; Si 2.68 -2.64 -11.00; Si -1.31 -5.88 10.11; Ti 1.58 5.36 -10.44; Si -2.39 0.47 11.84; Si -1.19 -2.04 11.87; Si 2.50 0.47 11.84; Ti -1.14 -5.03 -10.99; Ti 1.34 2.95 11.84; Ti 0.06 0.10 12.46; Si 1.26 -2.40 12.37; Ti -0.04 -4.53 11.83; Si -1.11 2.57 12.43; Si -1.13 1.18 -12.83; Si 0.00 -1.56 -12.94; Si 0.19 5.44 11.87; Si -3.62 -2.40 12.37; Si 1.34 1.38 -13.16; Ti 1.24 -3.93 -12.75; Si 3.76 1.18 -12.83; Ti -2.44 -1.08 -13.21; Ti 2.45 -1.08 -13.21; Ti 2.62 3.55 -12.75; Si -2.48 -4.92 12.43; Si -3.54 1.38 -13.16; Si -1.22 -3.62 -13.29; Si 0.16 3.87 -13.29; Si 1.37 5.93 -12.94; Ti -1.32 -7.39 12.46"}, "run_times": ["relaxations with the learned potential PET-MAD, which propose the guest's sites, 3 runs (96 to 144 atoms): 66 to 196 s each on 16 vCPUs (AMD EPYC, Intel Xeon).", "r²SCAN relaxation, 10 runs (96 to 144 atoms): 104 to 698 s each on 8 vCPUs (AMD EPYC, AMD EPYC 9755, Intel Xeon).", "r²SCAN single point, with a search for lower electronic states, in the DFT code (96 atoms): 502 s on 8 vCPUs (AMD EPYC).", "r²SCAN single point, with a search for lower electronic states, in the DFT code, 3 runs (96 to 144 atoms): 347 to 1,026 s each on 16 vCPUs (AMD EPYC, Intel Xeon).", "PBEsol stresses of the perfect crystal, for its lattice, in the DFT code (6 atoms): 76 s on 16 vCPUs (AMD EPYC).", "PBEsol single point, with a search for lower electronic states, in the DFT code, 2 runs (96 atoms): 134 to 225 s each on 8 vCPUs (AMD EPYC, Intel Xeon).", "RPBE stresses of the perfect crystal, for its lattice, in the DFT code (6 atoms): 59 s on 16 vCPUs (AMD EPYC).", "RPBE single point, with a search for lower electronic states, in the DFT code, 2 runs (96 atoms): 126 to 158 s each on 8 vCPUs (AMD EPYC, Intel Xeon).", "r²SCAN relaxation, in which at least one calculation stopped for want of memory, 5 runs: 276 to 1,253 s each on 8 vCPUs (AMD EPYC, AMD EPYC 9755, Intel Xeon).", "r²SCAN relaxation (144 atoms): 16 s on one H100.", "r²SCAN relaxation, 4 runs (144 atoms): 352 to 731 s each on 16 vCPUs (AMD EPYC, AMD EPYC 9755, Intel Xeon).", "r²SCAN single point, with a search for lower electronic states, in the DFT code, 9 runs (144 atoms): 27 to 69 s each on one H100.", "PBEsol single point, with a search for lower electronic states, in the DFT code, 5 runs (144 atoms): 18 to 42 s each on one H100.", "RPBE single point, with a search for lower electronic states, in the DFT code, 5 runs (144 atoms): 18 to 40 s each on one H100.", "r²SCAN single point, with a search for lower electronic states, in the DFT code, in which at least one calculation stopped for want of memory, 2 runs: 136 to 152 s each on 16 vCPUs (AMD EPYC, Intel Xeon)."]}